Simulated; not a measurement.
{"formula": "Sc3RhIn2GaGe2", "space_group": "Amm2", "property": "electric field gradients and quadrupole couplings", "method": {"name": "r²SCAN", "program": "dft", "known_error": "In our tests on 74 crystals, 83 quadrupole couplings of various elements lay typically 10% from the measured ones, and within 25% four times in five, though small ones can be far off."}, "notes": ["The gradients are for atoms at rest. Vzz is the tensor's principal value of largest size. A coupling is the size of eQVzz/h, for the isotope's tabulated quadrupole moment Q (Stone, IAEA, INDC(NDS)-0833, 2021). A site's number counts its element's sites in the structure's order.", "Spin–orbit coupling is left out, which can move the gradients at and beside In. In our tests it moved some heavy elements' by next to nothing, and Bi's in Bi₂Se₃ by over half."], "caution": "Some of these results are doubtful; see the notes after them.", "structure": {"cell": {"a": 4.085, "b": 12.1, "c": 6.895}, "sites": [["Sc", "2a", 0, 0, 0], ["Sc", "4d", 0, 0.2017, 0.3769], ["Rh", "2a", 0, 0, 0.5592], ["In", "4e", 0.5, 0.1238, 0.7038], ["Ga", "2b", 0.5, 0, 0.3363], ["Ge", "4e", 0.5, 0.1617, 0.0887]], "relaxed_in": "r²SCAN", "starting_structure": "a calculated one from the Open Quantum Materials Database"}, "values": {"sites": {"Sc1": {"Vzz_1e21_V_per_m2": -0.45, "asymmetry": 0.95, "isotope": "45Sc", "quadrupole_coupling_size_MHz": 2.42, "highest_NQR_line_MHz": 0.469}, "Sc2": {"Vzz_1e21_V_per_m2": -1.41, "asymmetry": 0.86, "isotope": "45Sc", "quadrupole_coupling_size_MHz": 7.52, "highest_NQR_line_MHz": 1.48}, "Rh": {"Vzz_1e21_V_per_m2": -2.95, "asymmetry": 0.69}, "In": {"Vzz_1e21_V_per_m2": -13.2, "asymmetry": 0.44, "isotope": "115In", "quadrupole_coupling_size_MHz": 247, "highest_NQR_line_MHz": 40.5}, "Ga": {"Vzz_1e21_V_per_m2": -9.7, "asymmetry": 0.38, "Vzz_axis": "along a", "isotope": "69Ga", "quadrupole_coupling_size_MHz": 40.1, "highest_NQR_line_MHz": 20.5}, "Ge": {"Vzz_1e21_V_per_m2": -7.82, "asymmetry": 0.1, "isotope": "73Ge", "quadrupole_coupling_size_MHz": 37.1, "highest_NQR_line_MHz": 6.17}}}, "ground_state": {"method": "r²SCAN", "program": "dft", "energy_above_hull_meV_per_atom": 30, "magnetic_order": "none"}, "notes_on_the_results": {"notes": ["By Löwdin's projections, Ga's p orbital along the axis of Vzz holds 0.98 electrons, and the two across it 0.69 each on average. These counts move charge from anions to cations, so they compare only between sites with like neighbours, and to about 0.03 electron. In our tests such counts followed large changes of a gradient, but not always those of about 10%.", "At Sc1, Sc2, Rh, In and Ge, a coarser mesh of k-points may change the gradient by up to a quarter, or by 0.04 × 10²¹ V/m² where it is small.", "Where the asymmetry is near 1, Vzz's sign and axis say little."]}, "run_times": {"this_property": ["r²SCAN single point with electric field gradients, 2 runs (9 atoms): 21 s (1,080 k-points) and 32 s (2,448 k-points) on 16 vCPUs (AMD EPYC).", "r²SCAN single point (9 atoms, 480 k-points): 53 s on 4 vCPUs (AMD EPYC).", "Together these used 18 vCPU-minutes."]}}